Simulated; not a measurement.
{"formula": "Rb2Y2PaSe6", "space_group": "C2/m", "property": "band gap", "method": {"name": "HSE06, without phonons or spin–orbit coupling", "program": "dft", "known_error": "We have no test on such magnets, and in our tests on four magnetic dioxides of actinides HSE06 missed the measured gap by 0.3 eV on average."}, "notes": ["Spin–orbit coupling, which is left out, splits a partly filled f shell, and may change this gap markedly.", "Coordinates of k are in the reciprocal axes of the conventional cell.", "The remaining notes are on the crystal's structure and ground state.", "Few compounds of Pa have been made, so a missing competing phase is likelier than usual.", "A partly filled 5f shell has several states in r²SCAN, and a calculation can end in one that is up to 0.1 eV per atom above the lowest, with another gap and another ranking of the magnetic orders.", "r²SCAN puts the filled 5f levels of protactinium too high and the empty ones too low, so the real gap may be much wider than r²SCAN's.", "r²SCAN+rVV10 can choose the wrong magnetic order, or give one to a crystal that really has none."], "caution": "The crystal's structure or ground state is in some doubt; see the notes after the results.", "values": {"band_gap_eV": 2.13, "gap_type": "direct", "valence_top_at": "zone-boundary point k = (0, 1, 0)", "conduction_bottom_at": "zone-boundary point k = (0, 1, 0)", "least_direct_gap_eV": 2.13, "band_gap_with_spin_orbit_eV": null}, "structure": {"cell": {"a": 7.218, "b": 12.504, "c": 8.401, "beta": 106.77}, "sites": [["Rb", "4g", 0, 0.1675, 0], ["Y", "4h", 0, 0.3335, 0.5], ["Pa", "2c", 0, 0, 0.5], ["Se", "4i", 0.2673, 0, 0.305], ["Se", "8j", 0.2317, 0.1662, 0.6952]], "relaxed_in": "r²SCAN+rVV10", "starting_structure": "a calculated one from the Alexandria database"}, "ground_state": {"method": "r²SCAN+rVV10", "program": "dft", "energy_above_hull_meV_per_atom": 3, "band_gap_eV": 0.8, "band_gap_with_spin_orbit_eV": 0.65, "magnetic_order": "ferromagnetic", "kind_of_order_is_decided_in_this_method": false}, "notes_on_the_results": {"notes": ["Both edges belong to the majority spin.", "The conduction bands are as low at the zone-boundary point k = (0.5, 0.5, −0.5), to within 0.01 eV.", "HSE06 with spin–orbit coupling isn't set up here for magnets. The change that the coupling makes in r²SCAN+rVV10 would leave a gap of 1.98 eV, but what it does to this partly filled shell there needn't hold in HSE06.", "The remaining notes are on the crystal's structure and ground state.", "The ground state's moments on protactinium are the spins alone, without the orbital moments that spin–orbit coupling brings. The real moments on protactinium, and their order, may be quite different, or they may vanish.", "The magnetic order is undecided, since the lowest states are too close to rank with confidence. The spins lie 7.2 Å or more apart and hardly couple, so they would be paramagnetic at all but the lowest temperatures."]}, "run_times": {"this_property": ["HSE06 single point with band energies, 2 runs (11 atoms, 3×3×3 k-mesh, bands at 5 k-points, spin-polarised): 2.9 to 3.7 min each on 16 vCPUs (AMD EPYC).", "PBEsol+U single point, with its SCF unconverged (11 atoms, 8 k-points, spin-polarised): 32 s on 4 vCPUs (AMD EPYC).", "PBEsol+U single point, 2 runs (11 atoms, 8 k-points, spin-polarised): 6 s to 1.8 min each on 4 vCPUs (AMD EPYC).", "PBEsol+U search for the lowest filling of the orbitals (11 atoms, 8 k-points, spin-polarised, light settings): 43 s on 4 vCPUs (Intel Xeon).", "Together these used 2.0 vCPU-hours."]}}